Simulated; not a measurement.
{"subject": "Diffusion of W in place of Si, with one Si vacancy, along the Σ5 (310)[001] symmetric tilt boundary of CoSi2 (fluorite)", "series": ["Vacancies, alone or with a guest, diffusing along the Σ5 (310)[001] symmetric tilt boundary of CoSi2 (fluorite), in which the moving element changes", "Diffusion of W in place of Si, with one Si vacancy, along grain boundaries of CoSi2 (fluorite), in which the boundary changes"], "method": "Plane-wave PAW r²SCAN, at a cutoff of 510 eV, with no spin–orbit coupling, zero-point energy, tunnelling or entropy. The periodic cell has 174 sites and one defect, 8.4 Å from its images. Its size is fixed, as are the atoms at its second boundary, 12.4 Å away. The perfect crystal's cell has 96 sites, and meshes that are about as dense. A learned potential proposed the defect's forms and the hops between them, some of several atoms at once, within about 4.5 Å of the boundary. An optimiser of ours then relaxed on r²SCAN's forces the forms that might be lowest, and the forms and saddles of the lowest routes, aiming at 0.03 eV/Å, on 4 k-points and with a Gaussian smearing of 0.25 eV. Those runs had no spin. It passed by those of the host's hops that the potential, corrected by the case's DFT results, put about 0.3 eV or more under their route's top. For some lesser hop it found only a path that stays under the route's top, and no saddle. Hops in which atoms pass from site to site in a ring round the cell, or that take an antisite about half its width from the rest of the defect, were left out. Each relaxed hop was traced from end to end, in steps that move no atom by more than about 1 Å, so a short one may have no points but its ends and its top. No frequencies were calculated. Each energy is a single point on 26 k-points, with a search for lower electronic states, extrapolated from a smearing of 0.15 eV. There the program solves a few k-points and interpolates to the rest, and the search's trials take a coarser mesh. The other methods are such single points on r²SCAN's deciding structures, on 26 k-points, scaled to their own volume of CoSi2: PBEsol (390 eV, lengths × 0.9993) and RPBE (390 eV, lengths × 1.0144). Lengths, charges and moments are r²SCAN's. A route is a chain of hops that carries W on without end, at least partly along the named direction, and its migration barrier is its highest point over that defect's lowest form. A guest and its vacancy or extra atom travel together, within about half the cell's width, so routes on which they part are left out. Of the host's atoms only Si was sent from site to site, so forms and routes with antisites weren't sought, though any that turned up count. They could raise or lower the barrier. Each migration barrier counts from the lowest state in its own cell, so where the boundary binds the mover it can have a higher one than the crystal and still carry more.", "known_errors": "In random cases without a gap, a second search, twice as hard and on another potential, changed the easiest direction's value by 0.03 eV on average (2% of the mean value), and by over 0.1 eV in 4 of 32, and the other direction's by 0.02 eV on average (1% of the mean value), and by over 0.1 eV in 3 of 32. In tests, mostly of metals' grain boundaries, a new search in a cell of about twice the area changed the easiest direction's value by 0.15 eV on average (8% of the mean value), and by over 0.1 eV in 7 of 12, and the other direction's by 0.13 eV on average (6% of the mean value), and by over 0.1 eV in 3 of 11. One ordered boundary or interface at 0 K isn't a real one, which is more disordered and has many routes. ", "lab_check": "Too few measurements could be compared to pass or fail our migration barriers in conducting compounds. The mean error of r²SCAN was 1.56 eV for 3 loosely measured activation energies of guests in films of TiN (205% of their size, with all of ours too high). Such measurements disagree widely, and a film may have open gaps between its grains.", "clean_boundary": {"method": "r²SCAN", "crystal": "fluorite", "sigma": 5, "disorientation_deg": 36.87, "energy_J_m2": 1.29, "excess_volume_A": 0.22, "roomiest_hole_radius_A": 2.49, "roomiest_hole_radius_in_the_bulk_A": 2.3, "repeat_in_coincidence_cells": 2, "found_by": "A search of 6,984 trials on interatomic potentials, ranked by the learned PET-MAD, varied the grains' slide, the boundary's number of atoms and its repeat, at the crystal's composition. r²SCAN relaxed the lowest candidates, and this is the lowest of those that ended soundly, or the simplest that ties with it. Another form lies within 3% of its energy."}, "doubts": ["At the boundary a lone Si vacancy's lowest form has antisites in r²SCAN. Those weren't sought systematically beside the guest, so the pair may be only metastable, and its values don't compare with that vacancy's.", "Some of these results are doubtful; see the notes after them."], "in_the_perfect_crystal": [{"defect": "W in place of Si, with one Si vacancy", "searched": {"PET-MAD": {"starts": 109, "forms": 22, "paths": 103}, "r²SCAN": {"forms": 11, "paths": 8, "further_tops_looked_at": 1}}, "forms": [{"form": "A", "W": {"neighbours_A": {"Co": [2.34, 2.34, 2.34, 2.34], "Si": [2.66, 2.66, 2.66, 2.73, 2.73, 2.73]}, "next_atom_beyond_those_A": 3.67, "Voronoi_volume_A3": 14.1, "from_the_nearest_Si_site_A": 0.12, "Bader_charge_e": 0.87}, "emptiest_Si_site_before_it_was_emptied": {"neighbours_A": {"Co": [2.3, 2.3, 2.3, 2.3], "Si": [2.66, 2.66, 2.66, 2.66, 2.66, 2.66]}, "next_atom_beyond_those_A": 3.76, "Voronoi_volume_A3": 13.5}, "nearest_atom_to_that_site_now_A": 2.14, "W_to_that_A": 4.49, "over_the_lowest_form_eV": {"r²SCAN": 0.0}}, {"form": "B", "W": {"neighbours_A": {"Co": [2.38, 2.39, 2.41], "Si": [2.54, 2.55, 2.57, 2.79, 2.82, 2.82]}, "next_atom_beyond_those_A": 3.38, "Voronoi_volume_A3": 15.4, "from_the_nearest_Si_site_A": 0.28, "Bader_charge_e": 0.69}, "emptiest_Si_site_before_it_was_emptied": {"neighbours_A": {"Co": [2.3, 2.3, 2.3, 2.3], "Si": [2.66, 2.66, 2.66, 2.66, 2.66, 2.66]}, "next_atom_beyond_those_A": 3.76, "Voronoi_volume_A3": 13.5}, "nearest_atom_to_that_site_now_A": 2.17, "W_to_that_A": 3.55, "host_atoms_well_off_their_sites": 1, "over_the_lowest_form_eV": {"r²SCAN": 1.45}}, {"form": "C", "W": {"neighbours_A": {"Co": [2.31, 2.52, 2.52], "Si": [2.57, 2.6, 2.85, 2.86, 2.91, 3.05, 3.1]}, "next_atom_beyond_those_A": 3.62, "Voronoi_volume_A3": 16.7, "from_the_nearest_Si_site_A": 0.56, "Bader_charge_e": 0.71}, "emptiest_Si_site_before_it_was_emptied": {"neighbours_A": {"Co": [2.3, 2.3, 2.3, 2.3], "Si": [2.66, 2.66, 2.66, 2.66, 2.66, 2.66]}, "next_atom_beyond_those_A": 3.76, "Voronoi_volume_A3": 13.5}, "nearest_atom_to_that_site_now_A": 2.08, "W_to_that_A": 2.17, "host_atoms_well_off_their_sites": 1, "over_the_lowest_form_eV": {"r²SCAN": 1.85}}], "main_hops": [{"hop": 1, "between_forms": ["one that isn't listed", "one that isn't listed"], "atoms_that_move_A": [["Co", 2.21]], "Co_at_the_top": {"neighbours_A": {"Si": [2.15, 2.15, 2.21]}, "next_atom_beyond_those_A": 2.67, "Voronoi_volume_A3": 14.0, "Bader_charge_e": -0.57, "moment_muB": 1.16}, "top_over_the_lowest_form_eV": {"r²SCAN": 2.37}}, {"hop": 2, "between_forms": ["B", "C"], "atoms_that_move_A": [["Si", 2.38]], "Si_at_the_top": {"neighbours_A": {"Co": [2.27, 2.85], "Si": [2.51, 2.59, 2.82], "W": [2.52]}, "next_atom_beyond_those_A": 3.1, "Voronoi_volume_A3": 16.9, "Bader_charge_e": 0.17}, "top_over_its_two_ends_eV": {"r²SCAN": [1.05, 0.65]}, "top_over_the_lowest_form_eV": {"r²SCAN": 2.5}}], "lowest_route_in_any_direction": {"hops_in_a_repeat": 28, "repeat_A": 5.32, "highest_hop": 2, "migration_barrier_eV": {"r²SCAN": 2.5, "PBEsol": 2.14, "RPBE": 2.19}}}], "at_the_boundary": [{"defect": "W in place of Si, with one Si vacancy", "searched": {"PET-MAD": {"starts": 649, "forms": 564, "paths": 697}, "r²SCAN": {"forms": 53, "paths": 28, "further_tops_looked_at": 61}}, "forms": [{"form": "A", "W": {"height_A": 1.7, "neighbours_A": {"Co": [2.37, 2.4, 2.44, 2.55], "Si": [2.56, 2.67, 2.74, 2.78, 2.87, 2.94]}, "next_atom_beyond_those_A": 3.16, "Voronoi_volume_A3": 14.9, "from_the_nearest_Si_site_A": 0.17, "Bader_charge_e": 0.82}, "emptiest_Si_site_before_it_was_emptied": {"height_A": 0.02, "neighbours_A": {"Co": [2.24, 2.26, 2.27], "Si": [2.42, 2.46, 2.46, 2.66]}, "next_atom_beyond_those_A": 2.93, "Voronoi_volume_A3": 13.5}, "nearest_atom_to_that_site_now_A": 2.22, "W_to_that_A": 5.12, "over_the_lowest_form_eV": {"r²SCAN": 0.0}}, {"form": "B", "W": {"height_A": 0.78, "neighbours_A": {"Si": [2.46, 2.47, 2.5, 2.56, 2.72, 2.78, 3.02, 3.18], "Co": [2.56, 2.57, 2.77, 2.87, 3.17, 3.2]}, "next_atom_beyond_those_A": 4.0, "Voronoi_volume_A3": 14.3, "from_the_nearest_Si_site_A": 1.11, "Bader_charge_e": 0.49}, "emptiest_Si_site_before_it_was_emptied": {"height_A": 0.96, "neighbours_A": {"Co": [2.18], "Si": [2.39, 2.44, 2.46, 2.51, 2.67, 2.7]}, "next_atom_beyond_those_A": 3.3, "Voronoi_volume_A3": 15.0}, "nearest_atom_to_that_site_now_A": 1.97, "W_to_that_A": 2.73, "over_the_lowest_form_eV": {"r²SCAN": 0.02}}, {"form": "C", "W": {"height_A": 1.94, "neighbours_A": {"Co": [2.3, 2.34, 2.36, 2.47], "Si": [2.51, 2.61, 2.68, 2.7, 2.7, 2.73]}, "next_atom_beyond_those_A": 3.66, "Voronoi_volume_A3": 14.0, "from_the_nearest_Si_site_A": 0.06, "Bader_charge_e": 0.79}, "emptiest_Si_site_before_it_was_emptied": {"height_A": 0.96, "neighbours_A": {"Co": [2.18], "Si": [2.39, 2.44, 2.46, 2.51, 2.67, 2.7]}, "next_atom_beyond_those_A": 3.3, "Voronoi_volume_A3": 15.0}, "nearest_atom_to_that_site_now_A": 2.14, "W_to_that_A": 4.4, "over_the_lowest_form_eV": {"r²SCAN": 0.9}}, {"form": "D", "W": {"height_A": 0.08, "neighbours_A": {"Co": [2.27, 2.38, 2.42, 2.42], "Si": [2.64, 2.7, 2.71, 2.83, 2.86, 2.95]}, "next_atom_beyond_those_A": 3.49, "Voronoi_volume_A3": 15.7, "from_the_nearest_Si_site_A": 0.35, "Bader_charge_e": 0.77}, "emptiest_Si_site_before_it_was_emptied": {"height_A": 0.02, "neighbours_A": {"Co": [2.24, 2.26, 2.27], "Si": [2.42, 2.46, 2.46, 2.66]}, "next_atom_beyond_those_A": 2.93, "Voronoi_volume_A3": 13.5}, "nearest_atom_to_that_site_now_A": 2.21, "W_to_that_A": 2.81, "over_the_lowest_form_eV": {"r²SCAN": 1.4}}, {"form": "E", "W": {"height_A": 0.04, "neighbours_A": {"Si": [2.39, 2.67, 2.71, 2.88, 3.0], "Co": [2.49, 2.52, 2.55, 2.6, 2.61]}, "next_atom_beyond_those_A": 3.61, "Voronoi_volume_A3": 15.4, "from_the_nearest_Si_site_A": 0.35, "Bader_charge_e": 0.66}, "emptiest_Si_site_before_it_was_emptied": {"height_A": 0.07, "neighbours_A": {"Co": [2.33, 2.35, 2.37, 2.4], "Si": [2.46, 2.58, 2.67, 2.9, 2.9, 2.95]}, "next_atom_beyond_those_A": 3.34, "Voronoi_volume_A3": 13.3}, "nearest_atom_to_that_site_now_A": 2.28, "W_to_that_A": 2.31, "over_the_lowest_form_eV": {"r²SCAN": 1.63}}, {"form": "F", "W": {"height_A": 0.12, "neighbours_A": {"Co": [2.33, 2.39, 2.53, 2.57], "Si": [2.54, 2.72, 2.76, 2.88, 2.89, 3.07]}, "next_atom_beyond_those_A": 3.47, "Voronoi_volume_A3": 15.1, "from_the_nearest_Si_site_A": 0.26, "Bader_charge_e": 0.71, "moment_muB": -0.01}, "emptiest_Si_site_before_it_was_emptied": {"height_A": 0.19, "neighbours_A": {"Co": [2.34, 2.4, 2.51, 2.51, 2.52], "Si": [2.54, 2.56, 2.58, 2.66, 2.94]}, "next_atom_beyond_those_A": 3.38, "Voronoi_volume_A3": 13.6}, "nearest_atom_to_that_site_now_A": 2.31, "W_to_that_A": 2.43, "over_the_lowest_form_eV": {"r²SCAN": 2.34}}, {"form": "G", "W": {"height_A": 2.25, "neighbours_A": {"Co": [2.31, 2.6, 2.89], "Si": [2.46, 2.51, 2.67, 2.72, 2.76, 2.86]}, "next_atom_beyond_those_A": 2.99, "Voronoi_volume_A3": 15.0, "from_the_nearest_Si_site_A": 1.32, "Bader_charge_e": 0.62}, "emptiest_Si_site_before_it_was_emptied": {"height_A": 1.98, "neighbours_A": {"Co": [2.29, 2.31, 2.38, 2.5], "Si": [2.46, 2.59, 2.6, 2.61, 2.64, 2.69]}, "next_atom_beyond_those_A": 3.67, "Voronoi_volume_A3": 13.4}, "nearest_atom_to_that_site_now_A": 1.35, "W_to_that_A": 1.35, "host_atoms_well_off_their_sites": 1, "over_the_lowest_form_eV": {"r²SCAN": 2.5}}], "main_hops": [{"hop": 1, "between_forms": ["one that isn't listed", "one that isn't listed"], "atoms_that_move_A": [["W", 1.99], ["Si", 1.81]], "W_at_the_top": {"height_A": 0.96, "neighbours_A": {"Si": [2.35, 2.38, 2.44, 2.51], "Co": [2.56]}, "next_atom_beyond_those_A": 2.9, "Voronoi_volume_A3": 16.0, "Bader_charge_e": 0.15, "moment_muB": 0.0}, "top_over_the_lowest_form_eV": {"r²SCAN": 2.41}}, {"hop": 2, "between_forms": ["one that isn't listed", "one that isn't listed"], "atoms_that_move_A": [["W", 0.93]], "W_at_the_top": {"height_A": 1.19, "neighbours_A": {"Si": [2.41, 2.42, 2.48, 2.48, 2.51, 2.65, 2.71], "Co": [2.54, 2.91]}, "next_atom_beyond_those_A": 3.15, "Voronoi_volume_A3": 14.1, "Bader_charge_e": 0.15, "moment_muB": 0.02}, "top_over_the_lowest_form_eV": {"r²SCAN": 2.48}}, {"hop": 3, "between_forms": ["one that isn't listed", "G"], "atoms_that_move_A": [["Si", 1.81], ["W", 1.41], ["Si", 1.32]], "W_at_the_top": {"height_A": 2.18, "neighbours_A": {"Co": [2.34, 2.49, 2.53], "Si": [2.5, 2.64, 2.66, 2.69, 2.71, 2.9, 3.0]}, "next_atom_beyond_those_A": 3.31, "Voronoi_volume_A3": 14.8, "Bader_charge_e": 0.62}, "top_over_the_lowest_form_eV": {"r²SCAN": 2.53}}, {"hop": 4, "between_forms": ["C", "G"], "atoms_that_move_A": [["Si", 1.37], ["W", 1.32]], "W_at_the_top": {"height_A": 2.22, "neighbours_A": {"Co": [2.29, 2.64, 2.82, 2.97], "Si": [2.42, 2.6, 2.67, 2.72, 2.81, 2.89, 2.95]}, "next_atom_beyond_those_A": 3.29, "Voronoi_volume_A3": 15.1, "Bader_charge_e": 0.68}, "top_over_its_two_ends_eV": {"r²SCAN": [1.69, 0.09]}, "top_over_the_lowest_form_eV": {"r²SCAN": 2.6}}, {"hop": 5, "between_forms": ["E", "F"], "atoms_that_move_A": [["W", 2.17]], "W_at_the_top": {"height_A": 0.11, "neighbours_A": {"Co": [2.3, 2.32], "Si": [2.42]}, "next_atom_beyond_those_A": 2.85, "Voronoi_volume_A3": 16.8, "Bader_charge_e": 0.64, "moment_muB": -0.02}, "top_over_its_two_ends_eV": {"r²SCAN": [1.19, 0.49]}, "top_over_the_lowest_form_eV": {"r²SCAN": 2.83}}, {"hop": 6, "between_forms": ["F", "D"], "atoms_that_move_A": [["Si", 2.65]], "Si_at_the_top": {"height_A": 0.05, "neighbours_A": {"Co": [2.17, 2.21], "W": [2.44]}, "next_atom_beyond_those_A": 2.85, "Voronoi_volume_A3": 16.8, "Bader_charge_e": 0.41, "moment_muB": 0.0}, "top_over_its_two_ends_eV": {"r²SCAN": [0.6, 1.53]}, "top_over_the_lowest_form_eV": {"r²SCAN": 2.94}}, {"hop": 7, "between_forms": ["one that isn't listed", "one that isn't listed"], "atoms_that_move_A": [["Si", 2.28], ["Si", 0.96]], "Si_at_the_top": {"height_A": 1.7, "neighbours_A": {"Co": [2.12, 2.18]}, "next_atom_beyond_those_A": 2.59, "Voronoi_volume_A3": 15.5, "Bader_charge_e": 0.47, "moment_muB": -0.0}, "top_over_the_lowest_form_eV": {"r²SCAN": 2.96}}], "lowest_route_along_[001]": {"hops_in_a_repeat": 26, "repeat_A": {"[001]": 10.63, "[1-30]": 0.0}, "highest_hop": 4, "migration_barrier_eV": {"r²SCAN": 2.6, "PBEsol": 2.32, "RPBE": 2.27}}, "lowest_route_along_[1-30]": {"hops_in_a_repeat": 26, "repeat_A": {"[001]": 0.0, "[1-30]": 8.4}, "highest_hop": 7, "migration_barrier_eV": {"r²SCAN": 2.96, "PBEsol": 2.96, "RPBE": 2.71}}}], "result": {"in the perfect crystal": {"migration_barrier_eV": {"r²SCAN": 2.5, "PBEsol": 2.14, "RPBE": 2.19}}, "along [001]": {"migration_barrier_eV": {"r²SCAN": 2.6, "PBEsol": 2.32, "RPBE": 2.27}}, "along [1-30]": {"migration_barrier_eV": {"r²SCAN": 2.96, "PBEsol": 2.96, "RPBE": 2.71}}, "segregation_energy_eV_negative_if_bound": {"r²SCAN": -1.73, "PBEsol": -1.61, "RPBE": -1.37}, "easiest_top_over_the_lowest_state_in_the_perfect_crystal_eV": {"r²SCAN": 0.87, "PBEsol": 0.71, "RPBE": 0.9}, "easiest_direction_less_the_perfect_crystal_eV": {"r²SCAN": 0.09, "PBEsol": 0.18, "RPBE": 0.09}, "agreement": "The methods agree on the sign. In r²SCAN, PBEsol and RPBE the migration barrier is higher along the boundary. They span 0.09 eV, or 50% of the largest.", "with_the_segregation_energy_counted": {"about": "That difference plus the segregation energy is the change in the activation energy of the flux that this defect carries, while it's dilute and in equilibrium with the perfect crystal. A strongly bound one soon fills its sites, and then gains less. Another defect may carry more.", "easiest_direction_less_the_perfect_crystal_eV": {"r²SCAN": -1.64, "PBEsol": -1.42, "RPBE": -1.28}, "agreement": "The methods agree on the sign. In r²SCAN, PBEsol and RPBE that flux has a lower activation energy along the boundary. They span 0.36 eV, or 22% of the largest."}, "log10_rates": {"about": "The common logarithm of (kT/h) exp(−E/kT), per second, with that migration barrier as E. The prefactor is assumed, and entropies and correlation are left out, so it may be off by a few powers of ten. It's for a defect that is already there.", "at_100_C": {"easiest direction": {"r²SCAN": -22.2, "PBEsol": -18.4, "RPBE": -17.8, "spread": 4.4}, "perfect crystal": {"r²SCAN": -20.9, "PBEsol": -16.0, "RPBE": -16.7, "spread": 4.9}}, "at_400_C": {"easiest direction": {"r²SCAN": -6.3, "PBEsol": -4.2, "RPBE": -3.8, "spread": 2.5}, "perfect crystal": {"r²SCAN": -5.6, "PBEsol": -2.9, "RPBE": -3.2, "spread": 2.7}}}}, "structures": {"of": "W in place of Si, with one Si vacancy, at the boundary, relaxed in r²SCAN", "cell_A": [[10.6311, 0.0, 0.0], [0.0, 8.4046, 0.0], [0.0, 0.0, 24.8159]], "boundary_at_z_A": 12.41, "symbols": "Co Co Co Co Co Co Co Co Co Co Si Si Si Si Si Si Si Si Si Si Si Si Si Si Si Si Si Si Si Si Co Co Co Co Co Co Co Co Co Co Co Co Co Co Co Co Co Co Co Co Co Co Co Co Co Co Co Co Co Co Co Co Co Co Co Co Co Co Co Co Co Co Co Co Co Co Co Co Si Si Si Si Si Si Si Si Si Si Si Si Si Si Si Si Si Si Si Si Si Si Si Si Si Si Si Si Si Si Si Si Si Si Si Si Si Si Si Si Si Si Si Si Si Si Si Si Si Si Si Si Si Si Si Si Si Si Si Si Si Si Si Si Si Si Si Si Si Si Si Si Si Si Si Si Si Si Si Si Si Si Si Si Si Si Si Si Si Si Si Si Si Si W", "lowest_form_A": [[2.72, 0.79, 0.03], [8.02, 0.85, 0.06], [5.47, 6.51, 1.22], [7.83, 4.4, 1.83], [2.63, 4.32, 1.97], [8.08, 4.06, 22.85], [5.45, 6.57, 23.54], [0.08, 6.29, 23.7], [10.61, 3.74, 24.37], [4.04, 4.79, 24.64], [3.66, 7.07, 0.01], [0.06, 6.96, 0.96], [9.3, 2.71, 1.14], [1.3, 2.67, 1.15], [3.94, 2.69, 1.15], [6.72, 2.5, 1.17], [1.42, 0.26, 1.95], [9.24, 0.24, 1.96], [4.04, 0.05, 1.97], [6.64, 0.03, 1.98], [1.36, 8.12, 22.98], [9.35, 8.11, 22.99], [9.25, 2.19, 23.51], [1.4, 2.17, 23.52], [6.73, 2.35, 23.58], [3.94, 2.54, 23.59], [6.38, 4.64, 24.62], [8.87, 5.31, 24.75], [1.8, 5.15, 24.79], [7.25, 7.15, 24.79], [5.31, 1.78, 2.72], [10.6, 1.86, 2.81], [2.65, 7.72, 3.64], [8.0, 7.73, 3.68], [10.59, 5.21, 4.44], [5.3, 5.16, 4.57], [7.93, 2.68, 5.33], [2.66, 2.65, 5.35], [10.59, 0.16, 6.21], [5.3, 0.16, 6.2], [2.63, 6.03, 7.04], [7.97, 6.09, 7.05], [-0.01, 3.55, 7.8], [5.29, 3.54, 7.94], [2.62, 0.94, 8.74], [7.94, 1.03, 8.85], [0.0, 7.08, 9.62], [5.25, 6.78, 9.63], [8.12, 4.45, 10.35], [2.5, 4.26, 10.47], [5.21, 1.82, 11.15], [10.73, 2.18, 11.31], [-0.09, 4.7, 12.0], [6.53, 3.65, 12.22], [7.88, 7.58, 12.48], [2.69, 7.49, 12.43], [5.25, 1.74, 13.59], [2.77, 4.0, 14.28], [8.05, 4.02, 14.31], [5.33, 6.58, 15.15], [0.02, 6.58, 15.2], [7.99, 0.68, 16.01], [2.66, 0.67, 16.05], [0.04, 3.2, 16.83], [5.35, 3.24, 16.93], [2.69, 5.74, 17.73], [7.98, 5.74, 17.73], [0.02, 8.26, 18.56], [5.34, 8.25, 18.6], [7.99, 2.38, 19.42], [2.67, 2.36, 19.42], [10.63, 4.87, 20.2], [5.32, 4.89, 20.32], [8.04, 7.46, 21.15], [2.68, 7.44, 21.17], [10.63, 1.36, 21.96], [5.32, 1.62, 22.03], [2.46, 4.04, 22.77], [9.25, 6.01, 2.78], [1.36, 6.0, 2.82], [3.97, 5.97, 2.88], [6.67, 6.01, 3.01], [9.23, 3.54, 3.62], [6.6, 3.49, 3.65], [1.33, 3.52, 3.66], [3.98, 3.48, 3.67], [1.3, 0.99, 4.5], [3.99, 0.99, 4.5], [6.62, 0.99, 4.51], [9.3, 1.02, 4.52], [1.3, 6.88, 5.33], [3.97, 6.87, 5.36], [9.3, 6.89, 5.35], [6.62, 6.89, 5.38], [1.31, 4.37, 6.13], [9.27, 4.38, 6.15], [3.96, 4.33, 6.22], [6.64, 4.36, 6.25], [9.24, 1.86, 7.04], [1.31, 1.82, 7.02], [3.97, 1.82, 7.07], [6.63, 1.85, 7.08], [1.31, 7.71, 7.85], [9.26, 7.79, 7.94], [3.98, 7.7, 7.91], [6.6, 7.73, 7.91], [9.35, 5.28, 8.66], [1.28, 5.24, 8.7], [6.67, 5.2, 8.7], [3.89, 5.15, 8.73], [9.32, 2.75, 9.51], [3.91, 2.66, 9.53], [1.31, 2.66, 9.42], [6.63, 2.8, 9.7], [3.89, 0.13, 10.54], [6.51, 0.08, 10.39], [10.71, 1.38, 13.33], [1.36, 0.28, 10.62], [1.36, 6.16, 11.12], [9.17, 6.25, 11.12], [3.88, 5.97, 11.18], [6.63, 5.88, 11.2], [4.15, 3.64, 12.26], [1.64, 3.34, 12.5], [8.79, 3.19, 12.22], [7.1, 1.36, 12.33], [1.32, 5.71, 13.56], [9.29, 5.77, 13.57], [6.69, 5.67, 13.57], [3.93, 5.85, 13.6], [9.22, 8.17, 14.34], [1.47, 8.15, 14.33], [6.57, 8.33, 14.35], [4.01, 8.35, 14.3], [1.41, 2.39, 15.2], [9.32, 2.38, 15.18], [6.65, 2.42, 15.23], [4.01, 2.37, 15.33], [1.39, 4.88, 16.03], [4.02, 4.9, 16.07], [9.31, 4.88, 16.04], [6.68, 4.89, 16.05], [9.32, 7.41, 16.89], [6.64, 7.42, 16.88], [4.03, 7.42, 16.88], [1.34, 7.4, 16.9], [9.31, 1.53, 17.71], [6.67, 1.53, 17.73], [1.35, 1.52, 17.73], [4.01, 1.53, 17.74], [9.32, 4.03, 18.52], [1.36, 4.04, 18.54], [6.66, 4.08, 18.6], [4.01, 4.06, 18.6], [1.36, 6.58, 19.42], [9.32, 6.58, 19.41], [6.68, 6.58, 19.45], [4.0, 6.58, 19.46], [9.32, 0.7, 20.21], [1.36, 0.67, 20.24], [6.65, 0.71, 20.27], [4.02, 0.71, 20.29], [1.29, 3.15, 21.06], [9.34, 3.17, 21.08], [3.93, 3.24, 21.1], [6.7, 3.24, 21.11], [1.32, 5.74, 21.84], [6.74, 5.71, 21.89], [9.34, 5.72, 21.91], [3.97, 5.66, 22.05], [6.66, 8.31, 22.74], [4.03, 8.32, 22.78], [9.26, 0.37, 10.71]], "top_of_the_easiest_route_A": [[2.72, 0.79, 0.03], [8.02, 0.85, 0.06], [5.47, 6.51, 1.22], [7.83, 4.4, 1.83], [2.63, 4.32, 1.97], [8.08, 4.06, 22.85], [5.45, 6.57, 23.54], [0.08, 6.29, 23.7], [10.61, 3.74, 24.37], [4.04, 4.79, 24.64], [3.66, 7.07, 0.01], [0.06, 6.96, 0.96], [9.3, 2.71, 1.14], [1.3, 2.67, 1.15], [3.94, 2.69, 1.15], [6.72, 2.5, 1.17], [1.42, 0.26, 1.95], [9.24, 0.24, 1.96], [4.04, 0.05, 1.97], [6.64, 0.03, 1.98], [1.36, 8.12, 22.98], [9.35, 8.11, 22.99], [9.25, 2.19, 23.51], [1.4, 2.17, 23.52], [6.73, 2.35, 23.58], [3.94, 2.54, 23.59], [6.38, 4.64, 24.62], [8.87, 5.31, 24.75], [1.8, 5.15, 24.79], [7.25, 7.15, 24.79], [5.31, 1.77, 2.72], [10.6, 1.85, 2.8], [2.64, 7.7, 3.63], [8.0, 7.71, 3.67], [10.58, 5.15, 4.47], [5.29, 5.12, 4.55], [7.95, 2.63, 5.32], [2.62, 2.62, 5.33], [10.58, 0.1, 6.17], [5.29, 0.1, 6.19], [2.61, 5.96, 7.02], [7.94, 5.99, 7.04], [-0.03, 3.44, 7.93], [5.3, 3.45, 7.85], [2.53, 0.88, 8.7], [7.93, 0.94, 8.8], [-0.07, 6.87, 9.53], [5.25, 6.78, 9.63], [8.01, 4.29, 10.4], [2.72, 4.19, 10.42], [5.0, 1.88, 11.16], [10.64, 1.86, 11.52], [-0.39, 4.58, 12.27], [6.45, 3.64, 12.35], [7.79, 7.68, 12.39], [2.4, 7.44, 12.24], [5.04, 1.93, 13.67], [2.74, 4.03, 14.28], [8.12, 4.22, 14.28], [5.22, 6.67, 15.15], [0.12, 6.9, 15.07], [7.94, 0.82, 15.91], [2.71, 0.94, 16.67], [-0.02, 3.34, 16.72], [5.42, 3.39, 16.96], [2.67, 5.78, 17.76], [8.02, 5.89, 17.68], [-0.03, 8.33, 18.56], [5.42, 8.32, 18.63], [8.01, 2.46, 19.41], [2.66, 2.35, 19.33], [10.62, 4.9, 20.19], [5.33, 4.94, 20.33], [8.05, 7.5, 21.16], [2.68, 7.47, 21.15], [10.64, 1.39, 21.96], [5.32, 1.64, 22.03], [2.47, 4.04, 22.75], [9.26, 5.98, 2.79], [1.33, 5.97, 2.83], [3.97, 5.96, 2.87], [6.67, 5.99, 3.0], [9.22, 3.51, 3.62], [6.61, 3.47, 3.66], [1.33, 3.5, 3.66], [3.96, 3.45, 3.67], [1.28, 0.95, 4.49], [3.98, 0.96, 4.49], [6.61, 0.95, 4.51], [9.3, 0.98, 4.5], [1.3, 6.83, 5.33], [3.95, 6.82, 5.34], [9.27, 6.82, 5.36], [6.63, 6.84, 5.36], [1.27, 4.29, 6.18], [9.28, 4.3, 6.2], [3.94, 4.28, 6.18], [6.63, 4.3, 6.2], [9.25, 1.78, 7.06], [1.27, 1.78, 7.01], [3.93, 1.75, 7.02], [6.64, 1.77, 7.05], [1.25, 7.62, 7.84], [9.24, 7.69, 7.86], [3.95, 7.64, 7.85], [6.59, 7.66, 7.9], [9.25, 5.13, 8.7], [1.31, 5.12, 8.7], [6.62, 5.12, 8.7], [3.94, 5.11, 8.68], [9.31, 2.59, 9.64], [3.88, 2.58, 9.36], [1.26, 2.57, 9.64], [6.57, 2.66, 9.62], [3.85, 0.04, 10.32], [6.54, 0.08, 10.39], [9.25, 0.16, 10.56], [1.22, 0.09, 10.49], [1.2, 5.84, 11.09], [9.12, 6.14, 11.1], [3.83, 6.0, 11.16], [6.58, 5.84, 11.2], [4.11, 3.78, 12.34], [1.55, 3.41, 12.3], [8.67, 3.02, 12.28], [3.46, 1.0, 12.48], [6.8, 1.35, 12.41], [11.47, 0.64, 13.41], [1.25, 5.72, 13.55], [9.2, 6.06, 13.58], [6.6, 5.79, 13.57], [3.76, 6.01, 13.61], [9.2, 8.42, 14.2], [6.33, 8.46, 14.39], [1.47, 2.32, 15.21], [9.23, 2.52, 15.18], [6.63, 2.62, 15.17], [3.96, 2.47, 15.5], [1.38, 5.03, 15.99], [3.99, 4.96, 16.08], [9.37, 5.12, 15.98], [6.68, 5.05, 16.02], [9.33, 7.58, 16.8], [6.64, 7.52, 16.84], [4.07, 7.46, 16.97], [1.37, 7.48, 16.89], [9.26, 1.63, 17.66], [6.73, 1.63, 17.7], [1.08, 1.73, 17.83], [4.29, 1.72, 17.92], [9.31, 4.14, 18.48], [1.33, 4.12, 18.53], [6.72, 4.2, 18.61], [4.01, 4.15, 18.63], [1.32, 6.64, 19.42], [9.33, 6.63, 19.42], [6.7, 6.63, 19.47], [4.03, 6.64, 19.46], [9.3, 0.75, 20.23], [1.34, 0.69, 20.26], [6.69, 0.78, 20.31], [4.04, 0.73, 20.32], [1.3, 3.18, 21.03], [9.35, 3.2, 21.09], [3.93, 3.26, 21.08], [6.7, 3.27, 21.11], [1.33, 5.76, 21.84], [6.76, 5.74, 21.9], [9.34, 5.74, 21.91], [3.95, 5.68, 22.05], [6.66, 8.33, 22.75], [4.03, 8.33, 22.79], [3.03, 8.37, 14.63]]}, "notes_on_the_results": {"doubts": ["For W in place of Si, with one Si vacancy, at the boundary: its route along [001] passes a form with an atom on another element's site, and such routes weren't sought systematically.", "For W in place of Si, with one Si vacancy, in the perfect crystal: its route in any direction passes a form with an atom on another element's site, and such routes weren't sought systematically."]}, "run_times": ["search for forms and paths on the learned potential PET-MAD, 2 runs (95 to 173 atoms): 30 to 14,280 s each on 16 vCPUs (AMD EPYC, AMD EPYC 9755).", "r²SCAN relaxations of forms, paths and saddles in the DFT code, 28 runs (95 to 173 atoms): 13 to 319 s each on one H100.", "force constants on the learned potential PET-MAD, from which DFT's optimiser starts, 24 runs (95 to 173 atoms): 45 to 588 s each on 8 vCPUs (AMD EPYC, AMD EPYC 9755, Intel Xeon).", "search for forms and paths on the learned potential PET-MAD, 18 runs (95 to 173 atoms): 2 to 1,646 s each on 8 vCPUs (AMD EPYC, AMD EPYC 9755, Intel Xeon).", "r²SCAN single point, with a search for lower electronic states, in the DFT code, 15 runs (95 to 173 atoms): 38 to 73 s each on one H100.", "PBEsol stresses of the perfect crystal, for its lattice, in the DFT code (3 atoms): 6 s on 16 vCPUs (AMD EPYC).", "PBEsol single point, with a search for lower electronic states, in the DFT code, 5 runs (173 atoms): 21 to 31 s each on one H100.", "RPBE stresses of the perfect crystal, for its lattice, in the DFT code (3 atoms): 6 s on 16 vCPUs (AMD EPYC).", "RPBE single point, with a search for lower electronic states, in the DFT code, 5 runs (173 atoms): 22 to 32 s each on one H100.", "r²SCAN single point, with a search for lower electronic states, in the DFT code (174 atoms): 42 s on one H200.", "PBEsol single point, with a search for lower electronic states, in the DFT code (174 atoms): 25 s on one H200.", "RPBE single point, with a search for lower electronic states, in the DFT code (174 atoms): 19 s on one H200.", "r²SCAN relaxations of forms, paths and saddles in the DFT code, 6 runs (95 atoms): 123 to 691 s each on 8 vCPUs (AMD EPYC 9755).", "r²SCAN single point, with a search for lower electronic states, in the DFT code, 5 runs (95 to 96 atoms): 340 to 878 s each on 8 vCPUs (AMD EPYC, AMD EPYC 9755).", "r²SCAN single point, with a search for lower electronic states, in the DFT code, in which at least one calculation stopped for want of memory (95 atoms): 1,095 s on 8 vCPUs (AMD EPYC 9755).", "PBEsol single point, with a search for lower electronic states, in the DFT code, 3 runs (95 to 96 atoms): 149 to 263 s each on 8 vCPUs (AMD EPYC, AMD EPYC 9755).", "RPBE single point, with a search for lower electronic states, in the DFT code, 3 runs (95 to 96 atoms): 137 to 292 s each on 8 vCPUs (AMD EPYC, AMD EPYC 9755)."]}